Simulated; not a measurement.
{"formula": "Ba2InAlO5", "space_group": "Imma", "property": "band gap under pressure", "method": {"name": "r²SCAN, from cells of slightly less and more volume with the shape and atoms relaxed, at 0 K", "program": "dft", "known_error": "In our tests of r²SCAN on nine mostly stiff crystals without moments, the gap's dE/d ln V was on average 1.0 eV from the measured one and its dE/dP 7 meV per GPa, though a soft crystal's error per GPa can be many times that."}, "notes": ["The remaining notes are on the crystal's structure and ground state.", "The gap of an oxide of Zn, Cd, In or tetravalent Sn in r²SCAN is often half the real one."], "caution": "The crystal's structure or ground state is in some doubt; see the notes after the results.", "structure": {"cell": {"a": 5.86, "b": 15.33, "c": 6.135}, "sites": [["Ba", "8h", 0, 0.1199, 0.5138], ["In", "4a", 0, 0, 0], ["Al", "4e", 0, 0.25, 0.0803], ["O", "4c", 0.25, 0.25, 0.25], ["O", "8g", 0.25, 0.0098, 0.25], ["O", "8h", 0, 0.1504, 0.9407]], "relaxed_in": "r²SCAN", "starting_structure": "a guess, made by putting other elements into another crystal's structure, and relaxing or resizing it with learned potentials"}, "values": {"gap_slope_with_pressure_meV_per_GPa": 37.6, "gap_slope_with_log_volume_eV": -4.22, "least_direct_gap_slope_with_log_volume_eV": -4.22, "hydrostatic_bulk_modulus_GPa": 112}, "ground_state": {"method": "r²SCAN", "program": "dft", "energy_above_hull_meV_per_atom": 0, "band_gap_eV": 2.44, "magnetic_order": "none"}, "notes_on_the_results": {"notes": ["With 2% less and more volume (steps of 0.02 in ln V), and the shape and atoms relaxed, the pressure changes by +2.35 and −2.15 GPa, which is a bulk modulus of 112 GPa. Each 1% of volume changes a by 0.28%, b by 0.49% and c by 0.23%.", "The r²SCAN gap changes by +82 meV when squeezed and by −87 meV when stretched, so dE/d ln V is −4.22 eV and dE/dP is 37.6 meV per GPa.", "The gap stays direct, so the least direct gap has nearly the same slope.", "The remaining notes are on the crystal's structure and ground state.", "Learned potentials relaxed some other structures of this formula and put them higher, and DFT didn't calculate them, so one may still be lower."]}, "run_times": {"this_property": ["r²SCAN relaxation in a fixed cell, 6 runs (18 atoms, 147 k-points): from 10 s (1 step) to 20 s (5 steps) on 16 vCPUs (AMD EPYC), summing to 87 s.", "r²SCAN single point with band energies (18 atoms, 32 k-points, bands at 47 k-points): 7 s on 16 vCPUs (AMD EPYC).", "r²SCAN single point with band energies, 2 runs (18 atoms, 32 k-points, bands at 32 k-points): 13 to 23 s each on 4 vCPUs (AMD EPYC).", "Together these used 27 vCPU-minutes."]}}